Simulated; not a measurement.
{"film": "amorphous Ta₃N₅", "gas": "He", "method": "Plane-wave PAW DFT in VASP 6.6.1, at Γ, in fixed periodic cells with one neutral molecule or atom of the gas. The learned potential PET-MAD-S 1.6, with D3, proposed the sites and paths, and chose the optimiser's steps. Any structure here was then relaxed on r²SCAN+rVV10's own forces, with a cutoff of 400 eV and VASP's standard PAW datasets for most non-metals. Those settings also gave the vibrations, and leave multiple bonds such as N₂'s about 1% too long. Energies are single points at those structures, with more accurate datasets and a cutoff of 600 eV, in r²SCAN+rVV10, rev-vdW-DF2, PBE0-D3(BJ) and r²SCAN. The last lacks long-range dispersion, and any of them may prefer another site or path than the first's. Spin is assumed to be absent. Energies have no zero-point or thermal term, unless they say so.", "cells": "The film is modelled by 5 periodic cells, with no surface, which were chosen from 8 for a low energy and a wide gap. They were quenched from the melt, with springs to keep hot anions from pairing: 3 by the learned potential NEP89, under 1 GPa, at a median of about 40 K/ps and 2 by the learned potential PET-MAD-S 1.6 at a median of about 300 K/ps. The learned potential PET-MAD-S 1.6 then annealed each briefly and kept whichever of 230 or more local disturbances lowered it, and r²SCAN+rVV10 relaxed it to zero stress. This case tried 5 of them, with their atoms relaxed again in VASP.", "check_against_measurements": "This case has no verdict of its own. r²SCAN+rVV10's medians, with zero-point energy, were compared with measurements by marks that were set beforehand. For He, Ne, H₂, O₂, Ar and N₂ in plain, melt-quenched amorphous SiO₂ they're 0.07 eV from silica glass's heats of solution on average, and five bind too strongly. That passes the mark of 0.1 eV, but is 64% of their mean size, so it shows little more than that they're small. SiO₂ of ordinary density that was built by bond switching does the same.", "known_errors": "These are in r²SCAN+rVV10, with percentages of the values' mean size. A case's cells scatter by 0.12 eV (33%) on average, as a standard deviation, so a median of five is itself rough. In cells of 22 films, nearly all of light elements, eight k-points, relaxing at the final settings, or single points in a second code (our DFT code) each moved the value by at most 0.006 eV (under 2%) on average, as did eight copies of the cell with one molecule, in the learned potential. A harder search from another seed found a site more than 0.05 eV lower in 1 of 30 cells, by 0.38 eV (57% of that one).", "film_alone": {"atoms_in_a_cell": {"N": 70, "Ta": 42}, "density_g_per_cm3": 10.25, "median_gap_at_Γ_eV": {"r²SCAN+rVV10": 1.62, "rev-vdW-DF2": 1.36, "PBE0-D3(BJ)": 3.0, "r²SCAN": 1.63}}, "definitions": "A cell's energy of solution is that of moving one molecule or atom from the vacuum to the lowest site found in that cell, and is negative where it binds. The gas has to stay whole, with no new covalent bond, though it may bind to a metal's ion, and H₂O, NH₃, HF and H₂ to any cation. The potential relaxed it from dozens of starts in each cell, and r²SCAN+rVV10 from the lowest few of those. A real film also has rare sites that cells so small lack, which could hold the first of a gas more tightly. The gas's vibrations are harmonic, with the film held. One whose force constant is negative or under 0.05 eV/Å² is listed as soft, and is raised to that wherever it's used. The film's strain energy is that of its atoms as they stand, with the gas taken away, minus the relaxed film's. Two of the film's atoms count as bonded up to 0.33 Å beyond their covalent radii's sum, but not a metal to a metal, Si or Ge, nor two cations that only share an edge. A bond is listed as broken or made only if their distance also changes by more than 0.5 Å.", "cells_with_a_value": 5, "median_energy_of_solution_eV": {"r²SCAN+rVV10": 0.23, "rev-vdW-DF2": 0.26, "PBE0-D3(BJ)": 0.19, "r²SCAN": 0.29}, "methods_with_dispersion_agree": {"on_the_sign": true, "spread_eV": 0.07, "as_a_percent_of_r²SCAN+rVV10's": 30}, "r²SCAN+rVV10's_median_with_the_gas's_zero-point_energy_eV": 0.28, "by_cell": {"cell 1": {"energy_above_the_free_gas_eV": {"r²SCAN+rVV10": 0.23, "rev-vdW-DF2": 0.26, "PBE0-D3(BJ)": 0.19, "r²SCAN": 0.29}, "r²SCAN+rVV10": {"zero-point_energy_above_the_free_gas's_eV": 0.05, "gas's_wavenumbers_per_cm": [190, 270, 400], "nearest_contacts_Å": "He···N 2.45, He···N 2.48, He···N 2.52, He···N 2.63, He···N 2.80, He···Ta 3.07", "gas's_Bader_charge": -0.03, "from_its_centre_to_the_untouched_film's_nearest_atom_Å": 2.37, "film's_largest_move_Å": "N 0.09", "film's_strain_energy_eV": 0.02, "film's_bonds_changed": "none", "film's_atoms_within_4_Å_of_that_centre": "N -0.53 -2.08 1.18; N 1.25 2.12 0.31; N 1.89 -0.07 -1.67; N -1.82 1.03 -1.59; N -2.45 0.15 1.35; Ta -3.02 -0.01 -0.53; N 2.26 -0.05 2.29; N -2.47 -1.69 -1.29; Ta -1.47 -1.23 2.64; Ta 2.43 1.84 -1.24; Ta 1.83 1.89 2.30; N -1.62 3.07 1.09; Ta 0.22 -3.64 0.43; Ta 2.79 -1.82 -1.64; Ta 0.16 3.71 0.38; Ta -1.14 2.31 -2.71; N -1.13 0.58 3.60; Ta -2.27 1.80 2.49; N 1.96 -2.96 1.63; N 0.95 2.03 -3.23"}}, "cell 2": {"energy_above_the_free_gas_eV": {"r²SCAN+rVV10": 0.12, "rev-vdW-DF2": 0.15, "PBE0-D3(BJ)": 0.11, "r²SCAN": 0.19}, "r²SCAN+rVV10": {"zero-point_energy_above_the_free_gas's_eV": 0.05, "gas's_wavenumbers_per_cm": [200, 260, 350], "nearest_contacts_Å": "He···N 2.61, He···N 2.62, He···N 2.72, He···N 2.74, He···N 2.82, He···N 2.83", "gas's_Bader_charge": -0.03, "from_its_centre_to_the_untouched_film's_nearest_atom_Å": 2.6, "film's_largest_move_Å": "N 0.02", "film's_strain_energy_eV": 0.0, "film's_bonds_changed": "none", "film's_atoms_within_4_Å_of_that_centre": "N -0.41 2.58 0.06; N 1.92 -1.40 1.10; N -1.31 -2.37 -0.18; N 0.75 1.00 2.44; N 0.56 0.94 -2.59; N -2.82 0.30 0.12; N 1.07 -2.00 -1.84; Ta -0.82 2.29 -1.77; N 2.62 1.46 0.35; Ta 0.59 -3.08 -0.28; Ta -2.63 -1.49 1.15; Ta 0.30 -0.87 -3.19; Ta 2.59 0.38 2.07; N -1.95 -0.58 2.70; Ta -0.13 2.67 2.10; N -1.75 -0.92 -2.84; Ta -3.40 0.02 -1.68; N 0.59 -1.19 3.60"}}, "cell 3": {"energy_above_the_free_gas_eV": {"r²SCAN+rVV10": 0.26, "rev-vdW-DF2": 0.29, "PBE0-D3(BJ)": 0.27, "r²SCAN": 0.34}, "r²SCAN+rVV10": {"zero-point_energy_above_the_free_gas's_eV": 0.06, "gas's_wavenumbers_per_cm": [180, 380, 380], "nearest_contacts_Å": "He···N 2.57, He···N 2.59, He···N 2.60, He···N 2.61, He···Ta 2.61, He···N 2.70", "gas's_Bader_charge": -0.04, "from_its_centre_to_the_untouched_film's_nearest_atom_Å": 2.53, "film's_largest_move_Å": "N 0.07", "film's_strain_energy_eV": 0.01, "film's_bonds_changed": "none", "film's_atoms_within_4_Å_of_that_centre": "N 1.26 -1.33 -1.80; N 0.04 -2.35 1.07; N 2.01 1.37 -0.93; N -1.54 0.85 1.92; Ta -0.62 -0.99 2.33; N -1.28 2.07 -1.17; N -1.75 -1.38 -1.84; N 0.82 0.34 2.80; Ta 0.46 2.21 -2.01; N -0.45 0.40 -3.00; Ta -2.32 2.08 0.58; Ta 1.21 -2.88 -0.57; Ta -2.36 0.42 -2.17; Ta 2.85 -0.26 -1.52; N 2.95 -1.74 0.03; N -3.35 0.69 -0.47; Ta -0.06 2.09 2.79; N -0.68 3.32 1.32; Ta -0.12 -1.73 -3.20; N -0.25 -3.51 -1.82"}}, "cell 4": {"energy_above_the_free_gas_eV": {"r²SCAN+rVV10": 0.3, "rev-vdW-DF2": 0.33, "PBE0-D3(BJ)": 0.28, "r²SCAN": 0.37}, "r²SCAN+rVV10": {"zero-point_energy_above_the_free_gas's_eV": 0.06, "gas's_wavenumbers_per_cm": [240, 330, 390], "nearest_contacts_Å": "He···N 2.46, He···N 2.57, He···N 2.58, He···N 2.66, He···N 2.74, He···Ta 2.80", "gas's_Bader_charge": -0.04, "from_its_centre_to_the_untouched_film's_nearest_atom_Å": 2.39, "film's_largest_move_Å": "N 0.91", "film's_strain_energy_eV": 0.03, "film's_bonds_changed": {"broken": {"Ta–N": 2}, "made": {"Ta–N": 2}}, "film's_atoms_within_4_Å_of_that_centre": "N 1.68 -1.44 -1.06; N -1.99 -1.29 0.98; N -0.42 2.24 1.21; N 0.00 -0.06 -2.66; N 2.29 0.80 1.28; Ta 1.44 2.38 0.34; Ta -0.68 -1.30 2.41; N -2.26 1.30 -1.09; N 1.14 -1.81 1.92; N 0.08 2.64 -1.28; Ta -3.17 0.17 0.20; Ta 1.98 -0.24 -2.51; Ta -0.94 1.59 -2.66; Ta 0.12 -2.32 -2.33; N 2.55 1.55 -1.42; N -0.49 -3.34 -0.65; N -0.88 0.38 3.36; N -1.89 -1.95 -2.21; Ta -1.63 3.27 -0.05; Ta -2.34 -2.82 -0.35; Ta 2.94 -1.05 2.23; Ta -1.63 2.22 2.79; Ta 3.91 0.61 -0.08"}}, "cell 5": {"energy_above_the_free_gas_eV": {"r²SCAN+rVV10": -0.01, "rev-vdW-DF2": 0.0, "PBE0-D3(BJ)": -0.02, "r²SCAN": 0.06}, "r²SCAN+rVV10": {"zero-point_energy_above_the_free_gas's_eV": 0.03, "gas's_wavenumbers_per_cm": [100, 150, 220], "nearest_contacts_Å": "He···N 2.84, He···N 2.89, He···N 2.95, He···N 3.07, He···N 3.11, He···N 3.15", "gas's_Bader_charge": -0.02, "from_its_centre_to_the_untouched_film's_nearest_atom_Å": 2.82, "film's_largest_move_Å": "N 0.02", "film's_strain_energy_eV": 0.0, "film's_bonds_changed": "none", "film's_atoms_within_4_Å_of_that_centre": "N -1.87 0.60 -2.05; N 1.63 -0.42 -2.35; N 1.67 -0.66 2.34; N -2.64 1.42 0.64; N -0.29 -2.94 0.97; N 0.94 2.53 1.62; Ta 2.43 1.23 1.70; N 3.20 0.46 0.08; Ta -3.20 -0.08 -0.56; N -1.54 -0.56 2.88; Ta -0.15 -1.88 2.76; N -1.00 3.26 -0.69; Ta 3.24 0.44 -1.81; N 1.27 -3.13 -1.64; N -3.58 -0.98 1.13"}}}, "notes_on_the_results": {"doubts": ["At cell 4's lowest site, the film has settled 0.06 eV below its first form, even with the gas taken out, so that energy counts from the settled film."]}, "run_times": ["r²SCAN+rVV10 relaxation and vibrations of the free gas, in VASP (1 atoms): 45 s on 16 vCPUs (AMD EPYC).", "single points in r²SCAN+rVV10, then rev-vdW-DF2, then r²SCAN, then PBE0-D3(BJ), in VASP, 17 runs (1 to 113 atoms): 185 to 10,420 s each on 16 vCPUs (AMD EPYC, Intel Xeon).", "r²SCAN+rVV10 relaxation of the film alone, in VASP, 9 runs (112 atoms): 568 to 14,136 s each on 16 vCPUs (AMD EPYC, Intel Xeon).", "the search for sites and paths with the learned potential PET-MAD-S 1.6, 5 runs (113 atoms): 916 to 4,360 s each on 16 vCPUs (Intel Xeon).", "r²SCAN+rVV10 relaxation of the gas at a site, in VASP, 15 runs (113 atoms): 345 to 2,475 s each on 16 vCPUs (AMD EPYC, Intel Xeon).", "r²SCAN+rVV10 search for the saddle at a top, in VASP, 25 runs (113 atoms): 705 to 11,495 s each on 16 vCPUs (AMD EPYC, Intel Xeon).", "r²SCAN+rVV10 relaxations from both sides of the highest top, in VASP, 5 runs (113 atoms): 2,137 to 11,127 s each on 16 vCPUs (AMD EPYC, Intel Xeon).", "single points in r²SCAN+rVV10, in VASP, 10 runs (112 atoms): 713 to 1,485 s each on 16 vCPUs (AMD EPYC, Intel Xeon).", "r²SCAN+rVV10 vibrations of the gas in the held film, in VASP, 10 runs (113 atoms): 463 to 1,344 s each on 16 vCPUs (AMD EPYC, Intel Xeon)."]}